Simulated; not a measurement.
{"formula": "Sn3IrS8", "space_group": "R-3m", "property": "Mössbauer parameters", "of": {"nucleus": "119Sn"}, "method": {"name": "r²SCAN+rVV10", "program": "dft", "known_error": "In our tests its isomer shifts missed 27 measured ones by 0.12 mm/s on average, and its splittings were typically a quarter off, and too large for tin(II)."}, "notes": ["The parameters are for atoms at rest. Velocities are for the γ ray of 23.87 keV. The splitting has the sign of eQVzz, for the excited level's tabulated quadrupole moment Q of −132 mb (Stone, IAEA, INDC(NDS)-0833, 2021).", "The isomer shift is against CaSnO₃ or SnO₂, from the density at the nucleus by a straight line that is fitted to the measured shifts of 27 sites. How well it ranks similar crystals hasn't been tested.", "Spin–orbit coupling is left out, which can move the gradients at and beside Sn and Ir. In our tests it moved some heavy elements' by next to nothing, and Bi's in Bi₂Se₃ by over half."], "structure": {"cell": {"a": 7.305, "c": 16.887}, "sites": [["Sn", "9d", 0.5, 0, 0.5], ["Ir", "3b", 0, 0, 0.5], ["S", "6c", 0, 0, 0.2546], ["S", "18h", 0.1552, 0.8448, 0.5795]], "relaxed_in": "r²SCAN+rVV10", "starting_structure": "a calculated one from the Alexandria database"}, "values": {"sites": {"Sn": {"isomer_shift_mm_per_s": 1.34, "quadrupole_splitting_mm_per_s": 0.51, "Vzz_1e21_V_per_m2": -5.93, "asymmetry": 0.48, "Vzz_axis": "at right angles to c"}}}, "ground_state": {"method": "r²SCAN+rVV10", "program": "dft", "energy_above_hull_meV_per_atom": 43, "magnetic_order": "none"}, "notes_on_the_results": {"notes": ["By Löwdin's projections, Sn's valence shell holds 1.22 s and 1.98 p electrons, of which the p orbital along the axis of Vzz holds 0.68 electrons, and the two across it 0.65 each on average. These counts move charge from anions to cations, so they compare only between sites with like neighbours, and to about 0.03 electron. In our tests an imbalance of under 0.2 electron followed the gradient poorly. In a few test crystals an s electron was worth about +3.6 mm/s of shift, and a p electron −0.4.", "The remaining notes are on the crystal's structure and ground state.", "The ground state's Fermi level lies about 0.2 eV below a gap of about 1.4 eV, with 1 hole between them for every 12 atoms."]}, "run_times": {"this_property": ["r²SCAN+rVV10 single point with electric field gradients, 2 runs (12 atoms): 11 s (7×7×7 k-mesh) and 14 s (9×9×9 k-mesh) on 16 vCPUs (AMD EPYC).", "r²SCAN+rVV10 single point (12 atoms, 7×7×7 k-mesh): 11 s on 16 vCPUs (AMD EPYC).", "Together these used 9.6 vCPU-minutes."]}}